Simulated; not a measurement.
{"formula": "Sr2Ni3CuGe4", "space_group": "P-4m2", "property": "Bader charges", "method": {"name": "r²SCAN, with Bader's analysis of the density", "program": "our DFT code", "known_error": "In our tests on over 100 crystals, our DFT code's and VASP's mean charges of an element differed by 0.01 e in the median, and by about 0.3 e at most, in perchlorates, where our DFT code's match a calculation with all the electrons."}, "notes": ["Sites are numbered by element in the order of the structure's list, and are given only where an element's atoms differ by 0.05 e or more.", "A Bader charge is not an oxidation state: in a salt it's usually smaller, and in an alloy it also counts how the atoms share the space.", "Our own script averages the atoms' charges, and gives any maximum of the density on a bond between two like atoms of a non-metal or metalloid to those atoms.", "Electrons between the atoms, as in an electride, count as an atom's unless the density has a maximum there."], "structure": {"cell": {"a": 4.22, "c": 9.817}, "sites": [["Sr", "2g", 0, 0.5, 0.2499], ["Ni", "1a", 0, 0, 0], ["Ni", "2g", 0, 0.5, 0.6208], ["Cu", "1b", 0.5, 0.5, 0], ["Ge", "1c", 0.5, 0.5, 0.5], ["Ge", "1d", 0, 0, 0.5], ["Ge", "2g", 0, 0.5, 0.8746]], "relaxed_in": "r²SCAN", "starting_structure": "a calculated one from the Alexandria database"}, "values": {"mean_charges_e": {"Sr": 1.36, "Ni": -0.39, "Cu": -0.17, "Ge": -0.34}, "charges_of_unlike_sites_e": {"Ni1": -0.28, "Ni2": -0.45, "Ge1": -0.21, "Ge2": -0.21, "Ge3": -0.47}, "mean_basin_volumes_Å3": {"Sr": 17.2, "Ni": 15.6, "Cu": 15.0, "Ge": 19.6}}, "ground_state": {"method": "r²SCAN", "program": "our DFT code", "energy_above_hull_meV_per_atom": 45, "magnetic_order": "none"}, "run_times": {"this_property": ["Our DFT code, r²SCAN single point with Bader charges (10 atoms, 486 k-points): 53 s on 4 vCPUs (AMD EPYC)."]}}